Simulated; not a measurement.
{"property": "binding energies and charge levels of a defect pair", "host": "wurtzite GaN", "formula": "GaN", "space_group": "P6_3mc", "defect": "Sc on a site of Ga next to an interstitial Ga", "symbol": "Sc_Ga–Ga_i", "method": "The defects' values and the gaps are calculated by DFT, and not measured. The main ones are the hybrid HSE06's, with r²SCAN's beside them where those were obtained. The program is the DFT code, a plane-wave PAW code, at 420 eV, with one mean-value k-point in each supercell. In every functional the cell is held at r²SCAN's lattice, and the host's sites and the distances between them are r²SCAN's. At each charge r²SCAN relaxed many starts in the small cell (sites, bonds made or broken, spins and random moves), and the best of those in the main cell. HSE06 then relaxed the best few at the charges that might be stable, with further starts where a carrier might settle on one atom. Charged cells have Kumagai and Oba's correction (Phys. Rev. B 89, 195205), by our own code, with the static permittivity. Band edges are the perfect crystal's in the same functional, a hybrid's from a coarse mesh plus r²SCAN's change to a fine one, and they aren't shifted to the measured gap. As a check of the size, r²SCAN's lowest structures were relaxed again in the large cell. There is no spin–orbit coupling, dispersion term or vibrational energy. Each run's spin is collinear and fixed. Open shells with no net spin were tried only on dangling bonds in a covalent crystal, or where some moments had turned over by themselves. Holes on separate anions were mostly tried only with parallel spins, so their net spin is undecided.", "known_error": "Against 60 measured levels of pairs, most of them in Si and none a deep one in an oxide, this method's HSE06 missed by 0.09 eV on average and by at most 0.42, so close levels or spins may be in the wrong order, and 14 of the 60 came out metastable or at or beyond a band's edge. Against 18 measured binding energies HSE06 missed by 0.21 eV on average and by at most 0.74, nearly always binding too strongly. Other functionals' values weren't checked against measurements. Levels in wide-gap oxides and nitrides are probably less sure, since they move with the share of exact exchange. The large cell moved about 95% of r²SCAN's levels and bindings by 0.09 eV or less, though it tends to move a layered host's further. Searching 61 defects again, with three times the random moves, found a lower state in HSE06 for 5 of them, by 0.2 to 0.5 eV, and at 7 of 183 stable charges.", "definitions": "The two parts are nearest neighbours of their kinds of site, and an interstitial lies beside its partner or on an atom beside it. A binding energy is the separate parts' energy less the pair's, so it's positive where they attract. At a fixed charge the parts share it in the cheapest way that their counted states allow, which may leave a hole (h⁺) or an electron (e⁻) to the crystal. At a given Fermi level each has its own stable charge, and electrons come and go at that level. A neutral defect is the lowest of its neutral state and its charged ones with their carriers given to the crystal, at the band's edge or self-trapped. Each charge has the lowest sites, shape and spin that were found for it, so a level may join states on unlike sites. Levels are thermodynamic. Stable charges, structures and unlabelled values are HSE06's. A level at or just beyond an edge is of a localised state, and may lie inside the real gap, above all where HSE06's is too narrow. Another functional's values are for the same charges, from its own valence band, and may lie outside its own gap. They're left out where no such state was obtained in it, or its lowest isn't counted. A state isn't counted if a carrier has over 30% of its weight spread on the far half of the atoms, so shallow, hydrogen-like levels are missing, and such a donor or acceptor shows as charged across the gap. Nor is one in which the host breaks down at an extreme charge, by joining its anions with more holes than the parts bring or by further atoms leaving their sites, though most that have a milder charge's shape do count, as do most pairs with v_O at +2. Such states weren't searched in full. A state's energy is its cell's less the perfect cell's, with its electrons exchanged at the valence band's top and no reservoir for its atoms. Its nearest atoms are in Å from its middle. An atom's moment is the spin in its share of the cell, which can be a neighbour's dangling bond's. A small v is a vacancy.", "notes_with_values_in_HSE06_unless_they_name_another_method": ["Some of these results are doubtful; see the notes after them."], "band_gap_eV": {"HSE06": 3.2, "r2SCAN": 2.35}, "binding_energies": {"at_fixed_charge": [{"reaction": "Sc_Ga(0) + Ga_i(+3) → Sc_Ga–Ga_i(+3)", "binding_eV": {"HSE06": 1.38, "r2SCAN": 1.39, "r2SCAN_in_the_large_cell": 1.41}}, {"reaction": "Sc_Ga(0) + Ga_i(+1) → Sc_Ga–Ga_i(+1)", "binding_eV": {"HSE06": 0.37, "r2SCAN": 0.45, "r2SCAN_in_the_large_cell": 0.45}}, {"reaction": "Sc_Ga(0) + Ga_i(+1) + 2 e⁻ → Sc_Ga–Ga_i(-1)", "binding_eV": {"HSE06": 0.8}}], "by_fermi_level_in_HSE06": [{"fermi_level": "the valence band's top", "reaction": "Sc_Ga(0) + Ga_i(+3) → Sc_Ga–Ga_i(+3)", "binding_eV": {"HSE06": 1.38}}, {"fermi_level": "mid-gap", "reaction": "Sc_Ga(0) + Ga_i(+3) → Sc_Ga–Ga_i(+3)", "binding_eV": {"HSE06": 1.38}}, {"fermi_level": "the conduction band's bottom", "reaction": "Sc_Ga(0) + Ga_i(+1) + 2 e⁻ → Sc_Ga–Ga_i(-1)", "binding_eV": {"HSE06": 0.8}}], "between_neutral_defects_in_HSE06": {"binding_eV": {"HSE06": 0.39}, "with_their_carriers_in_the_crystal": ["Ga_i(+1)"]}}, "stable_charges_in_HSE06": [3, 1, -1], "charge_transition_levels": [{"transition": "(+3/+1)", "above_valence_band_eV": {"HSE06": 2.5, "r2SCAN": 1.89, "r2SCAN_in_the_large_cell": 1.9}, "below_conduction_band_in_HSE06_eV": 0.69}, {"transition": "(+1/-1)", "above_valence_band_eV": {"HSE06": 2.98, "r2SCAN": 2.38, "r2SCAN_in_the_large_cell": 2.35}, "below_conduction_band_in_HSE06_eV": 0.22}], "levels_of_metastable_charges_between": [{"transition": "(+3/+2)", "above_valence_band_eV": {"HSE06": 2.63, "r2SCAN": 2.02}, "below_conduction_band_in_HSE06_eV": 0.56}, {"transition": "(+2/+1)", "above_valence_band_eV": {"HSE06": 2.38, "r2SCAN": 1.76}, "below_conduction_band_in_HSE06_eV": 0.82}, {"transition": "(+1/0)", "above_valence_band_eV": {"HSE06": 3.17, "r2SCAN": 2.52}, "below_conduction_band_in_HSE06_eV": 0.02}, {"transition": "(0/-1)", "above_valence_band_eV": {"HSE06": 2.79, "r2SCAN": 2.24}, "below_conduction_band_in_HSE06_eV": 0.41}], "parts_alone": {"Sc_Ga": {"stable_charges_in_HSE06": [0], "charge_transition_levels": []}, "Ga_i": {"stable_charges_in_HSE06": [3, 2, 1], "charge_transition_levels": [{"transition": "(+3/+2)", "above_valence_band_eV": {"HSE06": 1.97, "r2SCAN": 1.33, "r2SCAN_in_the_large_cell": 1.33}, "below_conduction_band_in_HSE06_eV": 1.23}, {"transition": "(+2/+1)", "above_valence_band_eV": {"HSE06": 2.02, "r2SCAN": 1.51, "r2SCAN_in_the_large_cell": 1.51}, "below_conduction_band_in_HSE06_eV": 1.17}]}}, "states": [{"method": "HSE06", "charge": 3, "stable_for_fermi_levels_eV": [0.0, 2.5], "net_spin_μB": 0, "structure": "One Sc lies between the sites, with 6 N at 1.94 to 2.60 Å and 5 Ga at 2.49 to 2.61 Å. Of the host's other atoms, these have drawn together: N–Ga from 3.23 to 2.18 Å and Ga–Ga from 3.18 to 2.61 Å. Of the host's other atoms, these have drawn apart: Ga–N from 1.95 to 3.02 Å.", "energy_eV": {"HSE06": -2138.15}, "of_which_Kumagai_Oba_correction_eV": 1.928, "nearest_atoms": ["Sc 0.00 0.00 0.00", "N -1.35 0.78 1.16", "N 1.75 0.78 0.94", "N 0.19 -1.91 0.93", "N 0.25 1.65 -1.59", "N -1.31 -1.04 -1.59", "Ga 2.05 0.85 -1.12", "Ga 0.28 -2.20 -1.12", "Ga -1.52 0.88 -1.85", "N 1.79 -1.04 -1.58", "Ga -1.51 -1.11 1.82", "Ga 0.21 1.86 1.82"]}, {"method": "HSE06", "charge": 2, "stable_for_fermi_levels_eV": null, "net_spin_μB": 1, "structure": "One Sc lies between the sites, with 6 N at 1.99 to 2.63 Å and 5 Ga at 2.36 to 2.63 Å. Of the host's other atoms, these have drawn apart: Ga–N from 1.95 to 2.97 Å. Its largest moments, in μB, are 0.41 on Sc and 0.21 on Ga.", "energy_eV": {"HSE06": -2135.516}, "of_which_Kumagai_Oba_correction_eV": 0.955}, {"method": "HSE06", "charge": 1, "stable_for_fermi_levels_eV": [2.5, 2.98], "net_spin_μB": 0, "structure": "One Sc lies between the sites, with 6 N at 2.07 to 2.62 Å and 3 Ga at 2.31 to 2.53 Å. Of the host's other atoms, these have drawn apart: Ga–N from 1.95 to 2.75 Å, Ga–N from 1.95 to 2.59 Å and Ga–N from 1.95 to 2.58 Å.", "energy_eV": {"HSE06": -2133.141}, "of_which_Kumagai_Oba_correction_eV": 0.324, "nearest_atoms": ["Sc 0.00 0.00 0.00", "N -1.10 0.63 1.64", "N 0.69 1.60 -1.25", "N -1.05 -1.40 -1.26", "Ga -1.82 1.04 -0.98", "N 1.98 0.66 1.30", "N 0.41 -2.06 1.30", "Ga 0.51 -2.38 -0.69", "Ga 2.32 0.74 -0.69", "N 2.01 -1.16 -1.22", "N -3.30 1.90 -1.51"], "next_state_found": {"method": "HSE06", "higher_by_eV": {"HSE06": 0.04}, "net_spin_μB": 0, "structure": "One Sc lies 0.74 Å from a 4-fold site of Ga, with 4 N at 2.04 to 2.37 Å and 1 Ga at 2.45 Å. One Ga lies between the sites, with 3 N at 1.91 to 2.09 Å, 1 Sc at 2.45 Å and 5 Ga at 2.45 to 2.66 Å. Those two atoms are 2.45 Å apart."}}, {"method": "HSE06", "charge": 0, "stable_for_fermi_levels_eV": null, "net_spin_μB": 1, "structure": "One N lies between the sites, with 3 Ga at 1.77 to 1.90 Å and 1 Sc at 2.11 Å. One Ga lies 0.44 Å from a 4-fold site of N, with 1 N at 1.77 Å and 4 Ga at 2.23 to 2.66 Å. One Sc lies on a 4-fold site of Ga, with 5 N at 2.11 to 2.19 Å. Its largest moments, in μB, are 0.25 on Ga, 0.19 on Ga, 0.14 on N and 0.10 on Ga.", "energy_eV": {"HSE06": -2129.968}, "of_which_Kumagai_Oba_correction_eV": 0}, {"method": "HSE06", "charge": -1, "stable_for_fermi_levels_eV": [2.98, 3.2], "net_spin_μB": 0, "structure": "One N lies between the sites, with 4 Ga at 1.83 to 2.31 Å and 1 Sc at 2.13 Å. One Ga lies on a 4-fold site of N, with 1 N at 1.83 Å and 4 Ga at 2.22 to 2.56 Å. One Sc lies 0.37 Å from a 4-fold site of Ga, with 5 N at 2.13 to 2.27 Å.", "energy_eV": {"HSE06": -2127.177}, "of_which_Kumagai_Oba_correction_eV": -0.009, "nearest_atoms": ["N 0.00 0.85 -0.20", "Ga 0.01 -0.55 -1.39", "Sc -0.01 -0.30 1.59", "Ga -1.90 0.87 -0.45", "Ga 1.91 0.86 -0.44", "N -1.90 0.67 1.45", "N 1.89 0.66 1.46", "N 0.00 -2.44 1.44", "Ga 0.00 -0.31 -3.59", "Ga 0.00 -2.57 -0.46", "N -0.02 -0.36 3.86", "Ga 0.01 3.13 -0.60", "N -1.73 2.55 -1.34", "N 1.74 2.55 -1.33"]}, {"method": "HSE06", "charge": -2, "stable_for_fermi_levels_eV": null, "net_spin_μB": 1, "structure": "One N lies between the sites, with 4 Ga at 1.90 to 2.08 Å and 1 Sc at 2.13 Å. One Ga lies on a 4-fold site of N, with 1 N at 1.90 Å and 4 Ga at 2.21 to 2.43 Å. One Sc lies 0.42 Å from a 4-fold site of Ga, with 5 N at 2.13 to 2.31 Å. Its largest moments, in μB, are 0.32 on Ga and 0.17 on N.", "energy_eV": {"HSE06": -2123.221}, "of_which_Kumagai_Oba_correction_eV": 0.307}], "search": {"charges_tried": [-3, -2, -1, 0, 1, 2, 3, 4, 5], "r2SCAN_relaxations_in_the_small_cell": 515, "r2SCAN_relaxations_in_the_main_cell": 47, "HSE06_relaxations": 16}, "host_crystal": {"lattice": "relaxed in r²SCAN", "primitive_cell_Å": ["3.1830 0.0000 0.0000", "-1.5915 2.7566 0.0000", "0.0000 0.0000 5.1833"], "atoms_Å": ["Ga 0.0000 1.8377 0.0001", "Ga 1.5915 0.9189 2.5917", "N 0.0000 1.8377 1.9530", "N 1.5915 0.9189 4.5447"], "static_permittivity_in_r2SCAN_xx_yy_zz": [9.6, 9.6, 10.6], "supercells": {"small": {"atoms": 72, "nearest_image_Å": 9.9}, "main": {"atoms": 156, "nearest_image_Å": 12.6, "matrix": [[3, -1, 1], [-2, -3, 2], [1, -2, -2]], "k_point": [0.23, 0.27, 0.25]}, "large": {"atoms": 312, "nearest_image_Å": 16.4}}}, "notes_on_the_results": {"notes_with_values_in_HSE06_unless_they_name_another_method": ["Sc_Ga–Ga_i(+3) is simply an interstitial Sc, since the Ga has taken the site back, so its binding is the gain from that exchange.", "Sc_Ga–Ga_i(+1) is simply an interstitial Sc, since the Ga has taken the site back, so its binding is the gain from that exchange.", "Sc_Ga–Ga_i(0) has more of the host's atoms off their sites than at +3, so its further carriers may be held by the rearranged host as much as by the defect.", "Sc_Ga–Ga_i(-1) has more of the host's atoms off their sites than at +3, so its further carriers may be held by the rearranged host as much as by the defect."]}, "run_times": ["search of many r²SCAN relaxations, four at a time, in the small cell, 13 runs (72 to 73 atoms): 685 to 1,672 s each on 16 vCPUs (AMD EPYC, Intel Xeon).", "r²SCAN relaxation, in the main cell, 48 runs: 48 to 566 s each on 8 vCPUs (AMD EPYC).", "HSE06 band edges, in the primitive cell (4 atoms): 11 s on 32 vCPUs (AMD EPYC).", "r²SCAN band edges, in the primitive cell, 2 runs (4 atoms): 6 to 9 s each on 32 vCPUs (AMD EPYC).", "HSE06 relaxation, in the main cell, 17 runs: 6 to 14 s each on one H100.", "r²SCAN relaxation, in the large cell: 58 s on 32 vCPUs (AMD EPYC).", "r²SCAN relaxation, in the large cell, 3 runs: 6 to 7 s each on one H100."]}